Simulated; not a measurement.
{"formula": "Rh5In3", "space_group": "Cmmm", "property": "relaxed structure and formation energy", "method": {"name": "r²SCAN", "program": "dft", "known_error": "On alloys and other crystals with few anions or none in our tests, it missed measured formation enthalpies by 0.05 eV per atom and volumes by 1.5% on average. Its competing phases and elements may have used any of our builds. Put on one zero, their energies agreed within 0.13 meV per atom in nine of ten, but about one magnetic run in fifty ended in another state."}, "notes": ["A learned potential took the relaxation's first steps, and DFT finished it. No distortion of lower symmetry was looked for, except any that an order of spins or orbitals brings, so the crystal may be unstable against one.", "The hull is built from a list of measured and predicted phases of these elements, in the same method. Most of those were relaxed by a learned potential and then loosely by DFT, which in a few left the potential's cell as it was.", "In our tests the cohesive energies of 22 transition metals missed by 0.4 eV per atom on average, and a compound carries its elements' errors in proportion.", "The states at the Fermi level are averaged over about 0.1 eV.", "A label such as Rh1 counts that element's sites, in the structure's order.", "The formation energy is relative to fcc Rh and tetragonal In.", "Our list of phases has no other structure of this formula, so none was compared."], "values": {"formation_energy_eV_per_atom": -0.317, "energy_above_hull_meV_per_atom": 70, "cohesive_energy_eV_per_atom": 4.62, "band_gap_eV": 0.0, "states_at_fermi_level_per_eV_per_atom": 0.66, "unenhanced_sommerfeld_coefficient_mJ_per_K2_per_mol_of_atoms": 1.55, "density_g_per_cm3": 11.26, "volume_Å3_per_atom": 15.84, "magnetic_order": "none", "dimensions_of_bonding": 3, "is_polar": false, "nearest_neighbours_Å": {"Rh–In": 2.68, "Rh–Rh": 2.75}, "neighbours": {"Rh1": "8 Rh (4 at 2.75 and 4 at 2.83 Å) and 4 In at 2.90 Å [cuboctahedron]", "Rh2": "6 Rh (2 at 2.75 and 4 at 3.03 Å) and 6 In (2 at 2.75 and 4 at 2.76 Å)", "Rh3": "6 In (2 at 2.68, 2 at 2.69 and 2 at 2.83 Å) and 6 Rh (2 at 2.83 and 4 at 3.03 Å)", "In1": "8 Rh (4 at 2.68 and 4 at 2.75 Å) and 4 In at 3.16 Å", "In2": "10 Rh at 2.69 to 2.90 Å and 2 In at 3.16 Å"}, "lowest_mixture_of_other_formulas": [{"formula": "RhIn", "space_group": "Pm-3m", "share_of_atoms": 0.75, "formation_energy_eV_per_atom": -0.515, "structure_is_from": "the Materials Project"}, {"formula": "Rh", "share_of_atoms": 0.25}], "energy_above_that_mixture_meV_per_atom": 70}, "structure": {"cell": {"a": 6.904, "b": 8.57, "c": 4.283}, "sites": [["Rh", "2a", 0, 0, 0], ["Rh", "4e", 0.25, 0.25, 0], ["Rh", "4h", 0.2677, 0, 0.5], ["In", "2b", 0.5, 0, 0], ["In", "4j", 0, 0.2282, 0.5]], "relaxed_in": "r²SCAN", "before_relaxation": {"source": "a calculated one from the Alexandria database", "space_group": "Cmmm", "cell": {"a": 7.024, "b": 8.61, "c": 4.316}, "sites": [["Rh", "2a", 0, 0, 0], ["Rh", "4e", 0.25, 0.25, 0], ["Rh", "4h", 0.2685, 0, 0.5], ["In", "2b", 0.5, 0, 0], ["In", "4j", 0, 0.2274, 0.5]]}}, "notes_on_the_results": {"notes": ["The relaxed crystal is itself among the listed phases, one from Alexandria.", "No lower state came from starting with parallel or opposed spins."]}, "run_times": {"relaxation_and_ground_state": ["The learned potential PET-MAD, first guess at the structure, which DFT may not use (8 atoms): 10 s on 4 vCPUs (AMD EPYC).", "r²SCAN single point, 12 runs: from 6 s (8 atoms, 240 k-points, light settings) to 66 s (16 atoms, 128 k-points, spin-polarised, light settings) on 4 vCPUs, summing to 4.2 min.", "r²SCAN relaxation (8 atoms, 336 k-points, 6 steps): 22 s on 4 vCPUs (Intel Xeon 6975P-C).", "r²SCAN single point with band energies (8 atoms, 360 k-points, bands at 275 k-points): 16 s on 4 vCPUs (AMD EPYC 9R45).", "Together these used 20 vCPU-minutes."]}}